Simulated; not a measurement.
{"formula": "HoVO4", "space_group": "I4_1/a", "property": "band gap under pressure", "method": {"name": "r²SCAN, from cells of slightly less and more volume with the shape and atoms relaxed, at 0 K", "program": "our DFT code", "known_error": "In our tests of r²SCAN on nine mostly stiff crystals without moments, the gap's dE/d ln V was on average 1.0 eV from the measured one and its dE/dP 7 meV per GPa, though a soft crystal's error per GPa can be many times that; none of those tests used our PAW files with 4f in the core."}, "notes": ["With 4f held in the core, the band edges are those of the other electrons, and the real crystal may have a 4f level between them.", "The remaining notes are on the crystal's structure and ground state.", "A real form can lie above another if it is made at high pressure or temperature. DFT can also misrank two forms, as r²SCAN puts rutile above anatase, and hcp Co above bcc.", "Ho is calculated as trivalent, with its 4f electrons held in the core, so their moment and levels are left out. Its PAW file is pslibrary's, regenerated with an added f projector that was set by agreement with VASP.", "The gap in r²SCAN is usually too narrow, but the 4f levels that are left out, above all Pr's and Tb's, can really lie inside a wide gap, and make the real one narrower still."], "caution": "Some of these results are doubtful; see the notes after them.", "values": {"gap_slope_with_pressure_meV_per_GPa": 4.6, "gap_slope_with_log_volume_eV": -0.75, "least_direct_gap_slope_with_log_volume_eV": -0.75, "hydrostatic_bulk_modulus_GPa": 163}, "measured": ["The measured bulk modulus is 160 GPa, at room temperature, by x-ray diffraction under pressure (quoted by Errandonea and Garg, arXiv:1805.12418, 2018).", "A bulk modulus that is fitted to volumes under pressure depends on how fast the fit lets it rise with pressure, and can be off by several per cent. At room temperature it also tends to lie below its value at 0 K.", "Measured: bulk modulus 160 GPa (powder, high-pressure XRD in argon)."], "structure": {"origin_choice": 2, "cell": {"a": 5.004, "c": 11.116}, "sites": [["Ho", "4a", 0, 0.25, 0.125], ["V", "4b", 0, 0.25, 0.625], ["O", "16f", 0.1465, 0.0045, 0.2942]], "relaxed_in": "r²SCAN", "starting_structure": "a calculated one from the Materials Project"}, "ground_state": {"method": "r²SCAN", "program": "our DFT code", "energy_above_hull_meV_per_atom": 22, "band_gap_eV": 3.09, "magnetic_order_without_4f_moments": "none"}, "notes_on_the_results": {"notes": ["With 2% less and more volume (steps of 0.02 in ln V), and the shape and atoms relaxed, the pressure changes by +3.41 and −3.12 GPa, which is a bulk modulus of 163 GPa. Each 1% of volume changes a by 0.29% and c by 0.42%.", "The r²SCAN gap changes by +16 meV when squeezed and by −14 meV when stretched, so dE/d ln V is −0.75 eV and dE/dP is 4.6 meV per GPa.", "The gap stays direct, so the least direct gap has nearly the same slope.", "A slope of under 1 eV in the volume is within the method's error, so even its sign is unsure.", "The remaining notes are on the crystal's structure and ground state.", "The crystal lies 22 meV per atom above another structure of this formula, a measured one (COD 1526061) in space group I4_1/amd."]}, "run_times": {"this_property": ["Our DFT code, r²SCAN relaxation in a fixed cell, 5 runs (12 atoms, 288 k-points): from 6 s (1 step) to 17 s (4 steps) on 16 vCPUs, summing to 50 s.", "Our DFT code, r²SCAN single point with band energies, 3 runs (12 atoms, 75 k-points, bands at 24 k-points): 6 to 16 s each on 4 vCPUs, summing to 37 s.", "Together these used 16 vCPU-minutes."]}}